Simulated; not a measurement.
{"conductor": "Cu (fcc)", "grain_boundary": "asymmetric 35.4° boundary (1 -4 1)/(-11 -4 5) (Σ27)", "guest": "C", "series": ["One C atom in each repeat of the asymmetric 35.4° boundary (1 -4 1)/(-11 -4 5) (Σ27) of Cu (fcc)"], "method_of_the_energies": "Plane-wave PAW DFT in our DFT code, at 0 K, without vibrations or spin–orbit coupling. The periodic cell has 230 atoms, and two boundaries about 16 Å apart, which an inversion makes alike. r²SCAN relaxed its atoms (to 0.015 eV/Å, on a coarser mesh, and without the program's test for saddles) and its third vector. The energies are single points on a mesh of 24 k-points in the whole zone, in a single layer along the normal, with a Gaussian smearing of 0.15 eV extrapolated to none, and with the search for lower electronic states on. Those in PBEsol and RPBE are on r²SCAN's structures, scaled evenly to each method's own bulk volume. The plane waves fade out smoothly around 540 eV in r²SCAN, 510 eV in PBEsol and 510 eV in RPBE. The segregation energy is the cost of moving the guest to the boundary from the perfect crystal, so a negative one favours the boundary. In the perfect crystal the guest has the lowest of 2 forms that r²SCAN relaxed, in holes that a learned potential proposed or in an atom's place. That cell is fixed, and has 144 sites and 78 k-points. Any of the host's atoms that are gained or lost count at the bulk's energy. The clean boundary has the same cutoffs and k-points.", "method_of_the_resistance": "Landauer transmission at zero bias between two semi-infinite perfect crystals, from plane-wave PAW DFT in our DFT code, in r²SCAN, PBEsol and LAK (the meta-GGA of Lebeda, Aschebrock and Kümmel), all on one structure. The junction's potential comes from a slab of 332 atoms, with about 15 Å or more of each crystal, k-points that span 38 Å or more, a Gaussian smearing of 0.1 eV and no search for lower electronic states. Each crystal's potential comes from a bulk run of its own. The plane waves fade out smoothly around 540 eV in r²SCAN, 510 eV in PBEsol and 570 eV in LAK. The conductance per area, G, is averaged over the electrons' energies at 300 K, with the atoms at rest, and is summed over 72 inequivalent k-points in r²SCAN, on a fixed mesh of 14×10. With G₁ and G₂ the perfect crystals' ballistic conductances, the specific resistance is 1/G − (1/G₁ + 1/G₂)/2, a formula that takes the arriving electrons' directions to be randomised. 1 fΩ m² is 10⁻¹⁵ Ω m². The junction is one boundary of the periodic cell, cut midway to the next on each side, and not relaxed again. The program's second, refined self-consistent run was left out.", "structure_found_by": "The clean boundary is the lowest that r²SCAN relaxed after a search on learned potentials. The learned potential PET-MAD relaxed one C atom in each of 158 of the boundary's holes, which gave 65 unlike sites that lie within 4 Å of its plane and beside a disturbed atom. This series takes that potential's three lowest, and others spread evenly over its ranks. This one was number 3 from the lowest, and r²SCAN relaxed it, with no annealing. The guests repeat with the cell.", "tests": "For three lone O and C atoms at such boundaries in Ru and Cu, finer meshes at the boundary changed the segregation energy by at most 0.025 eV (2.5%). A finer sum over k-points, with 15 Å of each crystal in place of 11, changed the added resistance by at most 3% of itself. Thicker grains weren't tested with a guest. Without one, grains about 1.7 times as thick changed the resistance by 7% in MoSi2, by 4% in Cu and by under 2% in seven other conductors. On 15 ordered grain boundaries in 11 conductors, 25 Å of each crystal in the slab changed the resistance by at most 0.5%. As a second code, SIESTA with TBtrans repeated 21 of our smaller general boundaries and faults in PBEsol, on the same structures and by the same formula. Of those, 9 had guests, and all were drawn at random. Our DFT code's whole resistance differed from SIESTA's by a median 0.9%, and by at most 19%.", "lab_check": "We found no usable measurement of what a known amount of an impurity adds to a boundary's resistance. On elemental metals' clean boundaries this method missed its lab check, as in earlier studies, since real polycrystals resisted up to several times as much. These energies haven't been compared with measurements.", "geometry": {"chosen": "At random, from the boundaries with unlike planes on the two sides that fit a small periodic cell, are turned by over 15° and lie over 10° from a symmetric one, leaving out those near Σ3 to Σ11. It stands for a general boundary, but isn't a draw from a real film's.", "lower grain": {"plane": "(1 -4 1)", "along_x": "[1 0 -1]"}, "upper grain": {"plane": "(-11 -4 5)", "along_x": "[1 -4 -1]"}, "disorientation_deg": 35.4, "that_smallest_equivalent_rotation's_axis_from_the_boundary's_normal_deg": 18, "sigma": 27, "largest_strain_of_either_grain_in_the_plane_percent": 0.0, "r²SCAN_lattice_constants_A": [3.576, 3.576, 3.576]}, "guests_per_nm2": 1.23, "segregation_energy_eV": {"r²SCAN": -0.81, "PBEsol": -0.88, "RPBE": -0.55}, "resistance": {"r²SCAN": {"specific_resistance_fOhm_m2": 0.271, "conductance_per_fOhm_m2": 0.8653, "perfect_crystal's_ballistic_conductance_per_fOhm_m2": 1.13, "percent_of_channels_reflected": 23.5, "percent_that_must_reflect_for_want_of_a_channel_at_the_same_wavevector_of_this_cell": 3.0, "change_in_the_resistance_on_every_other_k_point_percent": 0.3}, "PBEsol": {"specific_resistance_fOhm_m2": 0.268, "conductance_per_fOhm_m2": 0.869, "perfect_crystal's_ballistic_conductance_per_fOhm_m2": 1.13, "percent_of_channels_reflected": 23.3, "percent_that_must_reflect_for_want_of_a_channel_at_the_same_wavevector_of_this_cell": 3.0, "change_in_the_resistance_on_every_other_k_point_percent": 0.1}, "LAK": {"specific_resistance_fOhm_m2": 0.279, "conductance_per_fOhm_m2": 0.858, "perfect_crystal's_ballistic_conductance_per_fOhm_m2": 1.13, "percent_of_channels_reflected": 24.0, "percent_that_must_reflect_for_want_of_a_channel_at_the_same_wavevector_of_this_cell": 3.0, "change_in_the_resistance_on_every_other_k_point_percent": 0.2}}, "its_range_across_methods_as_percent_of_their_mean": 4.0, "resistivity_that_one_such_boundary_across_a_line_every_10_nm_would_add_uOhm_cm": {"r²SCAN": 2.71, "PBEsol": 2.68, "LAK": 2.79}, "the_clean_boundary": {"r²SCAN_energy_J_m2": 1.03, "specific_resistance_fOhm_m2": {"r²SCAN": 0.167, "PBEsol": 0.168, "LAK": 0.171}}, "added_resistance": {"fOhm_m2": {"r²SCAN": 0.104, "PBEsol": 0.101, "LAK": 0.108}, "as_percent_of_the_clean": {"r²SCAN": 62.4, "PBEsol": 60.1, "LAK": 63.3}, "agreement": "Every method has the resistance rise.", "fOhm_m2_on_every_other_k_point": {"r²SCAN": 0.106, "PBEsol": 0.102, "LAK": 0.11}}, "the_boundary": {"about": "In r²SCAN, against the perfect crystal with as many atoms. An atom is disturbed if its dozen or so nearest neighbours lie, as a root mean square, over 0.25 Å from their places on either side. Those counts, the distances and the holes are of the host's atoms alone. A guest's neighbours reach to 1.25 times its shortest bond to another element, allowing for the atoms' sizes.", "guests": [{"height_over_the_boundary's_plane_A": 0.2, "neighbours_A": [["Cu", 2.01], ["Cu", 2.01], ["Cu", 2.09], ["Cu", 2.1], ["Cu", 2.1], ["Cu", 2.11], ["Cu", 2.14], ["Cu", 2.22]], "Voronoi_volume_A3": 7.7, "Bader_charge_e": -1.03}], "the_guest_in_the_bulk": {"sort": "an added atom", "neighbours_A": [["Cu", 1.9], ["Cu", 1.91], ["Cu", 1.91], ["Cu", 1.91], ["Cu", 1.91], ["Cu", 1.91]], "Voronoi_volume_A3": 6.9, "Bader_charge_e": -1.01}, "farthest_that_a_host_atom_moved_A": 0.12, "with_the_guests": {"repeat's_area_A2": 81.4, "excess_volume_A3_per_A2": 0.34, "disturbed_atoms_per_nm2": 46.7, "thickness_of_their_layer_A": 6.3, "change_in_pairs_within_3.05_A_per_nm2": {"Cu–Cu": -12.3}, "shortest_distances_A": {"Cu–Cu": {"here": 2.29, "in_the_bulk": 2.53}}, "roomiest_hole's_distance_to_its_atoms_A": {"here": 2.04, "in_the_bulk": 1.79}}, "clean": {"repeat's_area_A2": 81.4, "excess_volume_A3_per_A2": 0.3, "disturbed_atoms_per_nm2": 46.7, "thickness_of_their_layer_A": 6.3, "change_in_pairs_within_3.05_A_per_nm2": {"Cu–Cu": -11.1}, "shortest_distances_A": {"Cu–Cu": {"here": 2.29, "in_the_bulk": 2.53}}, "roomiest_hole's_distance_to_its_atoms_A": {"here": 1.98, "in_the_bulk": 1.79}}}, "structure": {"repeat_in_the_plane_A": [[7.5851, 0.0, 0.0], [2.5284, 10.727, 0.0]], "lower_crystal": {"fills_the_heights_below_A": -0.211, "vectors_A": [[-2.5284, 0.0, 0.0], [0.0, -10.727, 0.0], [1.2642, -4.1716, 0.4214]], "atoms_A": [["Cu", 3.793, 10.727, 0.0]]}, "atoms_between_A": [["Cu", 1.272, -0.001, -0.002], ["Cu", 3.793, 0.0, 0.0], ["Cu", 6.313, 0.001, 0.002], ["Cu", 7.57, 6.563, 0.438], ["Cu", 2.517, 6.565, 0.447], ["Cu", 5.04, 6.566, 0.452], ["Cu", 3.816, 2.367, 0.813], ["Cu", 6.349, 2.372, 0.824], ["Cu", 1.303, 2.375, 0.828], ["Cu", 2.496, 8.939, 1.296], ["Cu", 7.559, 8.949, 1.297], ["Cu", 5.022, 8.944, 1.314], ["Cu", 3.798, 4.742, 1.645], ["Cu", 1.267, 4.756, 1.652], ["Cu", 6.339, 4.756, 1.656], ["Cu", 7.63, 0.577, 2.07], ["Cu", 5.065, 0.58, 2.092], ["Cu", 2.555, 0.576, 2.131], ["Cu", 8.807, 7.157, 2.531], ["Cu", 6.31, 7.166, 2.556], ["Cu", 3.76, 7.14, 2.572], ["Cu", 5.064, 2.953, 2.924], ["Cu", 7.641, 2.992, 2.924], ["Cu", 2.583, 2.934, 2.971], ["Cu", 6.306, 9.529, 3.435], ["Cu", 3.706, 9.523, 3.449], ["Cu", 8.795, 9.543, 3.467], ["Cu", 5.08, 5.332, 3.695], ["Cu", 2.499, 5.271, 3.723], ["Cu", 7.59, 5.391, 3.8], ["Cu", 6.435, 1.171, 4.072], ["Cu", 1.327, 1.178, 4.22], ["Cu", 3.907, 1.134, 4.261], ["Cu", 2.376, 7.701, 4.612], ["Cu", 5.057, 7.77, 4.644], ["Cu", 7.545, 7.757, 4.763], ["Cu", 6.303, 3.639, 4.943], ["Cu", 1.268, 3.5, 5.081], ["Cu", 3.807, 3.432, 5.216], ["Cu", 4.964, 10.119, 5.486], ["Cu", 3.808, 5.906, 5.594], ["Cu", 7.51, 10.047, 5.739], ["Cu", 9.985, 10.307, 5.757], ["Cu", 8.856, 5.739, 5.906], ["Cu", 6.395, 5.998, 6.013], ["Cu", 5.741, 1.658, 6.201], ["Cu", 3.487, 8.307, 6.587], ["Cu", 1.064, 1.656, 6.623], ["Cu", 3.416, 1.281, 6.663], ["Cu", 6.039, 8.492, 7.066], ["C", 4.79, 6.759, 7.127], ["Cu", 7.189, 3.54, 7.137], ["Cu", 8.424, 7.79, 7.182], ["Cu", 4.882, 4.553, 7.319], ["Cu", 2.506, 3.603, 7.485], ["Cu", 2.867, 6.13, 7.705], ["Cu", 4.223, 10.32, 7.811], ["Cu", 6.969, 0.862, 8.085], ["Cu", 4.926, 2.367, 8.276], ["Cu", 7.279, 10.487, 8.29], ["Cu", 8.325, 5.273, 8.35], ["Cu", 6.226, 6.451, 8.502], ["Cu", 9.673, 9.265, 8.65], ["Cu", 4.228, 7.905, 8.811], ["Cu", 2.82, 1.428, 9.028], ["Cu", 0.762, 2.744, 9.143], ["Cu", 6.271, 4.131, 9.402], ["Cu", 7.464, 8.324, 9.565], ["Cu", 4.162, 5.483, 9.619], ["Cu", 1.972, 7.007, 9.696], ["Cu", 5.452, 9.73, 9.875], ["Cu", 0.787, 0.354, 10.039], ["Cu", 6.253, 1.759, 10.232], ["Cu", 4.102, 3.169, 10.372], ["Cu", 2.01, 4.549, 10.377], ["Cu", 7.494, 5.958, 10.618], ["Cu", 5.444, 7.331, 10.814], ["Cu", 8.73, 10.087, 10.853], ["Cu", 3.299, 8.745, 10.899], ["Cu", 4.142, 0.775, 11.069], ["Cu", 2.014, 2.167, 11.287], ["Cu", 7.532, 3.549, 11.458], ["Cu", 5.42, 4.939, 11.646], ["Cu", 3.273, 6.358, 11.741], ["Cu", 8.733, 7.764, 11.863], ["Cu", 6.677, 9.129, 11.971], ["Cu", 4.583, 10.508, 12.135], ["Cu", 7.511, 1.142, 12.269], ["Cu", 5.402, 2.559, 12.427], ["Cu", 3.267, 3.973, 12.558], ["Cu", 8.761, 5.354, 12.698], ["Cu", 6.669, 6.741, 12.889], ["Cu", 4.556, 8.135, 13.008], ["Cu", 2.437, 9.521, 13.098], ["Cu", 5.396, 0.171, 13.2], ["Cu", 3.299, 1.57, 13.372], ["Cu", 1.186, 2.954, 13.549], ["Cu", 6.672, 4.349, 13.712], ["Cu", 4.543, 5.752, 13.846], ["Cu", 2.43, 7.145, 13.971], ["Cu", 7.918, 8.534, 14.113], ["Cu", 5.826, 9.914, 14.241], ["Cu", 1.193, 0.569, 14.371], ["Cu", 6.665, 1.958, 14.513], ["Cu", 4.549, 3.361, 14.657], ["Cu", 2.435, 4.755, 14.813], ["Cu", 7.922, 6.144, 14.975], ["Cu", 5.814, 7.536, 15.115], ["Cu", 3.705, 8.924, 15.233], ["Cu", 9.187, 10.311, 15.348], ["Cu", 4.557, 0.971, 15.48], ["Cu", 2.449, 2.359, 15.636], ["Cu", 7.927, 3.752, 15.803], ["Cu", 5.812, 5.15, 15.947], ["Cu", 3.698, 6.547, 16.086], ["Cu", 9.179, 7.934, 16.222], ["Cu", 7.079, 9.318, 16.353]], "upper_crystal": {"fills_the_heights_above_A": 16.424, "vectors_A": [[7.5851, 0.0, 0.0], [2.5284, 10.727, 0.0], [-2.107, 1.3905, 0.1405]], "atoms_A": [["Cu", 4.55, -1.409, 16.353]]}}, "run_times": ["relaxations of the guest in the boundary's holes, on the learned potential PET-MAD (230 atoms): 795 s on 32 vCPUs (Intel Xeon).", "r²SCAN relaxation of the boundary with its guest, in our DFT code (230 atoms): 13 s on one H200.", "r²SCAN single points of the grains' perfect crystals, in our DFT code, 2 runs (1 atoms): 10 to 14 s each on one H200.", "r²SCAN relaxation of the clean boundary, in our DFT code (228 atoms): 11 s on one H200.", "relaxations of the guest in the perfect crystal's holes, on the learned potential PET-MAD (145 atoms): 98 s on 32 vCPUs (AMD EPYC).", "r²SCAN relaxation of the guest in the perfect crystal, in our DFT code, 2 runs (144 to 145 atoms): 13 to 19 s each on one H200.", "r²SCAN single point of the perfect supercell, in our DFT code (144 atoms): 45 s on 16 vCPUs (AMD EPYC).", "r²SCAN single point of the guest in the perfect crystal, in our DFT code (145 atoms): 86 s on one H200.", "r²SCAN single point of the perfect supercell, in our DFT code (144 atoms): 127 s on one H200.", "PBEsol relaxation of the bulk, in our DFT code (1 atoms): 6 s on 16 vCPUs (AMD EPYC).", "PBEsol single point of the guest in the perfect crystal, in our DFT code (145 atoms): 51 s on one H200.", "PBEsol single point of the perfect supercell, in our DFT code (144 atoms): 35 s on one H200.", "RPBE relaxation of the bulk, in our DFT code (1 atoms): 6 s on 16 vCPUs (AMD EPYC).", "RPBE single point of the guest in the perfect crystal, in our DFT code (145 atoms): 93 s on one H200.", "RPBE single point of the perfect supercell, in our DFT code (144 atoms): 41 s on one H200.", "r²SCAN single point of the bicrystal with its guests, in our DFT code (230 atoms): 77 s on one H200.", "PBEsol single point of the bicrystal with its guests, in our DFT code (230 atoms): 41 s on one H200.", "PBEsol single points of the grains' perfect crystals, in our DFT code (1 atoms): 10 s on one H200.", "RPBE single point of the bicrystal with its guests, in our DFT code (230 atoms): 44 s on one H200.", "RPBE single points of the grains' perfect crystals, in our DFT code (1 atoms): 10 s on one H200.", "r²SCAN single point of the bicrystal, in our DFT code (228 atoms): 74 s on one H200.", "PBEsol single point of the bicrystal, in our DFT code (228 atoms): 44 s on one H200.", "RPBE single point of the bicrystal, in our DFT code (228 atoms): 41 s on one H200.", "r²SCAN transmission in our DFT code (332 atoms): 216 s on one H100.", "PBEsol transmission in our DFT code, 2 runs (331 to 332 atoms): 165 to 171 s each on one H200.", "LAK transmission in our DFT code, 2 runs (331 to 332 atoms): 230 to 232 s each on one H200.", "r²SCAN transmission in our DFT code (331 atoms): 204 s on one H200.", "r²SCAN relaxation of the boundary with its guests taken out again, in our DFT code (228 atoms): 13 s on one H200."]}